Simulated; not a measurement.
{"formula": "Li5ReO6", "space_group": "C2/m", "property": "point defect", "of": {"defect": "N on O's site", "site": ["O", "4i", 0.2717, 0, 0.7266]}, "method": {"name": "r²SCAN supercell at one k-point, searched from several starting structures in PBEsol, relaxed in VASP, given its energies by single points in our DFT code, corrected for its size, and set against HSE06's band edges", "program": "VASP 6.6.1 for the supercells' structures, with our DFT code for their energies, our DFT code for the band edges and the permittivity, and pydefect 0.10.1 for the correction", "known_error": "Twenty-four acceptors' levels were 0.26 eV from measured ones on average, and mostly too deep; formation energies were 0.5 eV off for Schottky and Frenkel pairs, nearly all in halides, and a like calculation of neutral oxygen vacancies was 0.8 eV off. All those tests but the oxygen vacancies' had VASP's energies for the supercells, and not our DFT code's. The cells weren't relaxed again in our DFT code, which would usually change the energies only slightly. A capture's relaxation and emission peak are more sensitive to that."}, "notes": ["The remaining notes are on the crystal's structure and ground state.", "The gap in r²SCAN is typically 20 to 30% too narrow, by our tests."], "caution": "Some of these results are doubtful; see the notes after them.", "values": {"host_band_gap_eV": 3.6, "stable_charges": null, "transition_levels": [{"charges": "+3/+2", "above_valence_band_eV": null, "below_conduction_band_eV": null}, {"charges": "+2/+1", "above_valence_band_eV": null, "below_conduction_band_eV": null}, {"charges": "+1/-1", "above_valence_band_eV": null, "below_conduction_band_eV": null}], "formation_energy_with_fermi_level_at_valence_band_top_eV": {"+3": null, "+2": null, "+1": null, "0": 2.99, "-1": 4.68}, "formation_energy_with_fermi_level_in_mid_gap_eV": null, "growth_for_these_energies": {"favours_the_defect": "most", "chemical_potentials_from_elements_at_0_K_eV": {"N": -1.03, "O": -3.11}, "in_equilibrium_with": ["N₂ gas at 1000 K and 1 bar", "elemental Re", "solid Li₂O from the Materials Project"]}, "unpaired_electrons": {"+3": null, "+2": null, "+1": 0, "-1": 0}, "capture_of_a_carrier": {"charge_before": 0, "captures": "electron", "zero_phonon_line_eV": 1.91, "relaxation_energy_eV": 1.21, "mean_phonon_energy_meV": 55, "huang_rhys_factor": 22.1, "classical_barrier_to_nonradiative_capture_eV": 0.1, "emission_peak_if_radiative_eV": 0.7, "emission_width_at_300_K_eV": 0.68}}, "structure": {"cell": {"a": 5.029, "b": 8.676, "c": 4.997, "beta": 110.03}, "sites": [["Li", "2a", 0, 0, 0], ["Li", "4g", 0, 0.3233, 0], ["Li", "4h", 0, 0.1663, 0.5], ["Re", "2d", 0, 0.5, 0.5], ["O", "4i", 0.2717, 0, 0.7266], ["O", "8j", 0.2304, 0.3468, 0.734]], "relaxed_in": "r²SCAN", "starting_structure": "a measured one from the Crystallography Open Database"}, "ground_state": {"method": "r²SCAN", "program": "our DFT code", "energy_above_hull_meV_per_atom": 0, "magnetic_order": "none"}, "notes_on_the_results": {"notes": ["Charges from +3 to −1 were calculated, in a supercell of 96 atoms whose images lie 10.0 Å apart. There, at one mean-value k-point, away from Γ, VASP relaxed 21 defect structures with PBEsol, and then, with r²SCAN, the best at each charge that the defect held. A relaxation stops, often at its first step in the second functional, once it is predicted to gain under 4 meV more in the first or 8 meV in the second, and that gain is counted. One that runs out of steps may have up to 50 meV left. The size correction (after Kumagai and Oba) uses a static permittivity of 18 to 25 by axis. Of two sites it is on the one that is lowest at a charge of −1, by 0.02 eV in PBEsol. Its other charges were started only there, and on another site its levels may differ.", "Aligned by the mean electrostatic potential, HSE06's valence-band top lies 0.75 eV below r²SCAN's, and its conduction-band bottom 0.28 eV above r²SCAN's, whose gap is 2.57 eV with the supercell's settings. These values leave out spin–orbit coupling, which narrows the ground state's gap by 0.08 eV. Unless it is said below, a deep level stays put while those edges move, so its depth changes by that edge's shift.", "The formation energies and levels are from single points in our DFT code with r²SCAN, at the same k-point, on the structures that VASP relaxed: the perfect cell's and the defect's at charges of +3, +2, +1, 0 and −1. The elements' energies are our DFT code's too, as the chemical potentials are. The structures, the spins, the orbitals that decide which states count and the relaxation that follows a capture are VASP's. So are r²SCAN's own gap and band edges above, and the energy by which the perfect crystal traps a carrier, which therefore compares only roughly with the energies here.", "At a charge of −1, it has 1 Re at 1.75 Å and 5 Li at 2.10 to 2.16 Å, where O had 1 Re at 1.87 Å and 5 Li at 2.04 to 2.24 Å. At a charge of +2, with one unpaired electron and 77% of the atoms' spin on one N and one O, it has 1 O at 1.34 Å and 2 Li at 2.08 Å, where O had 1 Re at 1.87 Å and 5 Li at 2.04 to 2.24 Å (of which 3 Li are now 2.44 to 2.65 Å away and 1 Re is now 2.17 Å away), and lies 0.7 Å off the site, and one O atom has moved 0.9 Å towards the defect's site. At a charge of +3, with two unpaired electrons and 86% of the atoms' spin on one N and one O, it has 1 O at 1.27 Å and 2 Li at 2.07 Å, where O had 1 Re at 1.87 Å and 5 Li at 2.04 to 2.24 Å (of which 3 Li are now 2.55 to 2.75 Å away and 1 Re is now 2.44 Å away), and lies 0.8 Å off the site, and one O atom has moved 0.8 Å towards the defect's site.", "At a charge of 0 the defect can capture an electron from the conduction-band bottom, which frees 1.91 eV. The atoms then move, by 2.2 amu^½ Å in mass-weighted distance, and give 1.21 eV to phonons, so the emission peaks at 0.70 eV. Of that relaxation, 0.39 eV is the correction for the cell's size, mostly for the ions' polarisation beyond it. The motion and its forces are only those within the cell. By the forces that set off that motion, the phonons' mean energy is 55 meV, and so the Huang–Rhys factor is 22. That makes the band 0.61 eV wide at half its height in the cold, and 0.68 eV at 300 K. The two states' parabolas cross 0.10 eV up, which is the classical barrier to capture without light. Any error in HSE06's gap passes into these energies. This capture is at the level (0/−1), 1.69 eV above the valence-band top and 1.91 eV below the conduction-band bottom. That isn't among the levels above, since the state at a charge of 0 misses being stable by 0.30 eV where it comes nearest. In that state, with one unpaired electron and 77% of the atoms' spin on one O, it has 1 Re at 1.72 Å and 5 Li at 2.13 to 2.20 Å, where O had 1 Re at 1.87 Å and 5 Li at 2.04 to 2.24 Å. Stiff modes rule the phonons' mean energy, so the Huang–Rhys factor is a lower bound. The electron is taken from its band's edge, though by this method it first traps itself in this crystal, by 0.51 eV, which would lower the zero-phonon line by as much. In our tests in GaN, this method's emission peaks were 0.15 to 0.9 eV too low.", "The closed shell at a charge of +1 came out unstable beside a stable open one, from whose structure it wasn't started. So a lower form or spin of it may have been missed, and its energy and levels aren't settled.", "These numbers aren't settled, and are only for information. With the Fermi level at the valence-band top, the formation energy came out at 0.83 eV at a charge of +1.", "N₂ and O₂ are taken as no richer than at 1000 K and 1 bar, and all else is at 0 K. With the Fermi level near enough to the valence-band top its energy is below zero, so it would form until it had pushed the Fermi level back.", "Its structure at a charge of +1 isn't described here, and may differ by bonds that are broken or made. No charge more positive than +3 was calculated, though it may reach one, so a level may be missing, and the formation energy too high. Each charge's spin was chosen at a k-point that splits degenerate levels, and in PBEsol unless another came close there, so a higher one may be the true one. Only the nearest neighbours are listed, so longer bonds may be left out. HSE06 often makes so wide a gap too narrow, by a few tenths of an eV or, in the widest, by over 2 eV, so levels may lie further from one edge or both than is given, and one just inside the true gap may be missed. The edges' error also passes into the formation energies of charged states, and of those with a shallow or localised carrier.", "With two or more holes, this defect may have a lower structure than the search found, since the atoms around it can then bond or move in more ways than were tried. So the values that this is likeliest to change aren't given, and the others are for the structures that were found."]}, "run_times": {"this_property": ["Our DFT code, r²SCAN single point (12 atoms, 100 k-points): 5 s on 4 vCPUs (AMD EPYC).", "Our DFT code, HSE06 single point with band energies (12 atoms, 100 k-points, bands at 6 k-points): 57 s on 16 vCPUs (Intel Xeon).", "Our DFT code, r²SCAN single point with band energies (12 atoms, 6×6×6 k-mesh, bands at 4 k-points): 5 s on 4 vCPUs (AMD EPYC).", "Our DFT code, r²SCAN DFPT Γ-point phonons, permittivity and Born charges with their ground state (12 atoms, 135 k-points, further k-points of its own for the field's response): 17 s on 16 vCPUs (AMD EPYC).", "pydefect, finite-size charge corrections, 25 runs: 2 to 3 s each on 4 vCPUs, summing to 64 s.", "Our DFT code, r²SCAN single point, 6 runs (96 atoms, 1 k-point): from 18 s (charged cell) to 73 s (spin-polarised) on 4 vCPUs (Intel Xeon), summing to 3.4 min.", "Its runs, timed or not, include those on the perfect crystal, and any on an element, but not those behind its hull of competing phases."]}}